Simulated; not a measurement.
{"subject": "A step of wet etching: the Si–N bond of Si(OSiH₃)₂(NH₂)–NHSiH₃, attacked in water by OH⁻, with 3 further water molecules", "context": "The cluster is a free molecule that stands for one site of silicon oxynitride, with no lattice to hold it. The etchant is met in TMAH, KOH and ammonia baths. Clusters and etchants are crossed systematically, so this needn't be a workable etch, and one step's rate isn't a film's etch rate.", "cluster_smiles": "N[Si:1](O[SiH3])(O[SiH3])[NH:2][SiH3]", "etchant_smiles": "[OH-:3]", "numbered_atoms": "1 is the centre, 2 leaves it, and 3 or an atom like it attacks. Protons on N, O, S and halogens are free to move, so the names are of the starting forms.", "total_charge": -1, "method": {"search": "A learned potential (OrbMol-v2), with a correction for the solvent that we fitted to DFT, searched at random for the complexes, intermediates and saddles, with protons passing directly or by way of the other molecules. It kept only paths on which the named etchant breaks the named bond, though a water may bind the centre too, and which leave the cluster's other bonds whole. So an attack by another of the molecules, on another bond or on a capping group may be faster. Most of that search ran on a quicker network that we taught to copy the potential, which then refined the lowest. All structures are closed shells, so no path by way of radicals, or of the solid's own electrons and holes, was searched.", "structures_and_vibrations": "B3LYP-D4 in PySCF, in a C-PCM continuum of water with SMD's radii (but at least 2 Å for metals), then converged the lowest candidates, followed each saddle downhill to both its ends by relaxations in short steps, and gave the vibrations, by differences of its forces. Its basis is def2-SVP on H to F, and def2-TZVP on heavier atoms without the main groups' f functions, with diffuse functions on N, chalcogens and halogens. Every structure, vibration and energy here is from DFT or beyond. ", "energies": "Final energies are single points by PySCF, in the def2-TZVPD basis with density fitting, in SMD's continuum of water at 25 °C, with SMD18's radii for Br and I and at least 2 Å for each metal. Elements past Kr have def2's scalar-relativistic core potentials, and there is no other relativity, no spin–orbit coupling and no counterpoise correction. The second continuum is C-PCM, with 1.2 times the van der Waals radii (1.32 Å for H, and at least 2.4 Å for metals) and no surface tensions. The values in a vacuum are on the same structures. There most ions with two or more negative charges don't bind their last electrons, which only the basis holds in. CCSD(T) is a composite estimate of its basis limit in a vacuum, with ωB97M-V's solvation energy added: Hartree–Fock in quadruple zeta, MP2's correlation extrapolated from triple and quadruple zeta (both by PySCF), and Psi4's DLPNO-CCSD(T) less its local MP2 in triple zeta, with its normal cut-offs, but for a tight one on pairs and looser ones on triples. The bases are jun-cc-pV(n+d)Z for H, B to F and Al to Cl, cc-pwCVnZ for the d block, and aug-cc-pwCVnZ less its highest diffuse shell for the heavier p block, with core potentials from Cu on. The d block's outer cores and the heavier p block's d shells are correlated, and other cores are frozen. On 14 small reactions of ours, the local approximation was 0.014 eV (0.6% of their mean size) from canonical CCSD(T) on average, and at most 0.04 eV (3%), and bound every complex a little too weakly.", "charges_and_bond_orders": "Charges, Wiberg's bond orders (both in intrinsic atomic orbitals) and frontier levels are ωB97M-V's in SMD. Atoms are numbered by their lines in that point's own structure, and angles are in degrees.", "free_energies": "A free energy adds to each method's energy the zero-point and thermal terms of a rigid rotor and harmonic oscillator, with Grimme's free-rotor entropy for soft modes, at 1 mol/L. Each state is the lowest arrangement that was found for it, with no symmetry number or entropy of conformers, so values are for one bond. Changes of conformer and of hydrogen bonds, the moves of protons away from an intermediate's centre or within the reactants' and products' complexes, and a metal's uptake of water are all taken to be fast.", "barriers_and_rates": "The barrier is the largest rise in free energy along the path, from the separate reactants, their complex, or any intermediate that is reached before that rise's top. B3LYP-D4, with estimated thermal terms, judges which minima off the path are so reached. But where such a minimum seemed deep enough to raise the barrier, and its way in lay within about 30 kJ/mol of that top, ωB97M-V at 25 °C settles it for all methods. Every method's barrier is along the path that is lowest by ωB97M-V, which needn't be its own lowest. Rates are Eyring's, with no tunnelling or recrossing. The continuum is that of pure water at 25 °C at every temperature, which is a rough stand-in for a hot or concentrated bath, and its own entropy is counted in the energy. Bringing molecules together costs a gas's entropy here, so a barrier from the separate reactants probably grows too fast with temperature, by roughly 15 kJ/mol in 100 K, and these rates give no reliable activation energy."}, "known_errors": "These calculations missed their check against measurements, in every method. On 31 measured rates of molecules in water, ωB97M-V's barriers are 13 kJ/mol (17%) off on average, which is over a hundredfold in rate. It orders 49 of 53 clearly different pairs of molecules' rates rightly, but its differences are about as far off as the measured ones are large. Against 19 etch rates of Si, Ge and their compounds, each taken as one site's barrier, it's 27 kJ/mol (30%) off, and orders only 16 of 21 clear pairs rightly, so it doesn't predict selectivities. Its 22 activation energies are 30 kJ/mol (51%) too low on average. No molecule tested an oxidation, fluoride's attack on Si, or any bond of Si or Ge but Si–O, and nothing tested HfO₂, ZrO₂, a low-k film or any III–V compound but AlN. For Si–N bonds, ωB97M-V's barriers are 38 kJ/mol (40%) too low on average against six etch rates of silicon nitride, and they wrongly make it faster than silica in dilute HF. Water's own path also runs in such a bath, so a barrier above water's doesn't mean that this etchant slows the step. In our own tests, three new searches in place of the one, with an earlier and less thorough way of following them up, moved 102 barriers by 4 kJ/mol (6%) on average, 13 of them by over 10, and by at most 26. Converging and vibrating the structures again in a triple-zeta basis on every atom moved 21 smaller cases' barriers by 1.2 kJ/mol (1.4%) on average, and by at most 4. The forces leave out the grid's response. Adding it, on a finer grid, moved 34 structures' free energies by 0.3 kJ/mol on average (0.4% of a typical barrier), and by at most 3.", "separate_reactants": {"about": "The zero of every level is the cluster alone at 1 mol/L, and the etchant together with its waters at 1 mol/L, each in the continuum.", "cluster": {"centre": "Si2", "centre's_charge": 1.84, "centre's_neighbours": [{"atoms": "Si2–N3", "group": "NH(Si), which leaves", "length_ang": 1.706, "bond_order": 0.78, "charge": -1.2, "hydrogen_bonds_accepted": 0}, {"atoms": "Si2–N1", "group": "NH₂", "length_ang": 1.695, "bond_order": 0.85, "charge": -1.05, "hydrogen_bonds_accepted": 0, "angle_from_the_leaving_atom": 111}, {"atoms": "Si2–O5", "group": "O(Si)", "length_ang": 1.646, "bond_order": 0.68, "charge": -1.02, "hydrogen_bonds_accepted": 0, "angle_from_the_leaving_atom": 103}, {"atoms": "Si2–O7", "group": "O(Si)", "length_ang": 1.642, "bond_order": 0.7, "charge": -1.02, "hydrogen_bonds_accepted": 0, "angle_from_the_leaving_atom": 114}], "highest_filled_eV": -9.885, "lowest_empty_eV": 0.832}, "etchant_with_its_waters": {"molecules": "OH⁻ + 3 H₂O", "highest_filled_eV": -9.85}}, "mechanism": "associative: the centre takes a new group, and the bond breaks afterwards", "lowest_path_found": [{"point": "the reactants' complex", "molecules": "Si₄H₁₂N₂O₂ + OH⁻ + 3 H₂O", "free_energy_at_25_C_kJ_per_mol": {"ωB97M-V": 32.7, "PBE0-D3(BJ)": 31.1, "r²SCAN-D4": 27.6, "LC-ωPBE-D3(BJ)": 36.2, "ωB97M-V in C-PCM": 35.8}, "energy_without_thermal_terms_by_ωB97M-V_kJ_per_mol": -36.1, "centre": "Si2", "centre's_charge": 1.84, "centre's_neighbours": [{"atoms": "Si2–N7", "group": "NH(Si), which leaves", "length_ang": 1.694, "bond_order": 0.81, "charge": -1.21, "hydrogen_bonds_accepted": 0}, {"atoms": "Si2–N1", "group": "NH₂", "length_ang": 1.713, "bond_order": 0.8, "charge": -1.03, "hydrogen_bonds_accepted": 1, "angle_from_the_leaving_atom": 110}, {"atoms": "Si2–O3", "group": "O(Si)", "length_ang": 1.645, "bond_order": 0.69, "charge": -1.01, "hydrogen_bonds_accepted": 1, "angle_from_the_leaving_atom": 113}, {"atoms": "Si2–O5", "group": "O(Si)", "length_ang": 1.641, "bond_order": 0.7, "charge": -1.01, "hydrogen_bonds_accepted": 0, "angle_from_the_leaving_atom": 106}]}, {"point": "saddle 1", "what": "Between the two ends of its descents, Si2–O9 forms.", "unstable_mode_per_cm": "71i", "that_mode_mostly_changes": ["Si2–O9"], "free_energy_at_25_C_kJ_per_mol": {"ωB97M-V": 48.4, "PBE0-D3(BJ)": 52.2, "r²SCAN-D4": 44.2, "LC-ωPBE-D3(BJ)": 55.7, "ωB97M-V in C-PCM": 47.6}, "energy_without_thermal_terms_by_ωB97M-V_kJ_per_mol": -26.4, "centre": "Si2", "centre's_charge": 1.82, "centre's_neighbours": [{"atoms": "Si2–N7", "group": "NH(Si), which leaves", "length_ang": 1.709, "bond_order": 0.77, "charge": -1.19, "hydrogen_bonds_accepted": 0}, {"atoms": "Si2–N1", "group": "NH₂", "length_ang": 1.722, "bond_order": 0.78, "charge": -1.01, "hydrogen_bonds_accepted": 1, "angle_from_the_leaving_atom": 118}, {"atoms": "Si2–O3", "group": "O(Si)", "length_ang": 1.663, "bond_order": 0.66, "charge": -1.02, "hydrogen_bonds_accepted": 0, "angle_from_the_leaving_atom": 101}, {"atoms": "Si2–O5", "group": "O(Si)", "length_ang": 1.644, "bond_order": 0.7, "charge": -1.0, "hydrogen_bonds_accepted": 0, "angle_from_the_leaving_atom": 114}, {"atoms": "Si2–O9", "group": "OH", "length_ang": 2.733, "bond_order": 0.1, "charge": -0.92, "hydrogen_bonds_accepted": 2, "angle_from_the_leaving_atom": 76}]}, {"point": "intermediate 1", "what": "an adduct", "molecules": "Si₄H₁₃N₂O₃⁻ + 3 H₂O", "free_energy_at_25_C_kJ_per_mol": {"ωB97M-V": 9.8, "PBE0-D3(BJ)": 17.7, "r²SCAN-D4": 9.1, "LC-ωPBE-D3(BJ)": 17.2, "ωB97M-V in C-PCM": 9.3}, "energy_without_thermal_terms_by_ωB97M-V_kJ_per_mol": -84.1, "centre": "Si2", "centre's_charge": 1.76, "centre's_neighbours": [{"atoms": "Si2–N7", "group": "NH(Si), which leaves", "length_ang": 1.743, "bond_order": 0.74, "charge": -1.17, "hydrogen_bonds_accepted": 0}, {"atoms": "Si2–N1", "group": "NH₂", "length_ang": 1.764, "bond_order": 0.72, "charge": -0.99, "hydrogen_bonds_accepted": 1, "angle_from_the_leaving_atom": 125}, {"atoms": "Si2–O3", "group": "O(Si)", "length_ang": 1.697, "bond_order": 0.62, "charge": -1.01, "hydrogen_bonds_accepted": 0, "angle_from_the_leaving_atom": 119}, {"atoms": "Si2–O5", "group": "O(Si)", "length_ang": 1.817, "bond_order": 0.47, "charge": -1.01, "hydrogen_bonds_accepted": 1, "angle_from_the_leaving_atom": 88}, {"atoms": "Si2–O11", "group": "OH", "length_ang": 1.796, "bond_order": 0.53, "charge": -0.91, "hydrogen_bonds_accepted": 1, "angle_from_the_leaving_atom": 89}]}, {"point": "saddle 2", "what": "Between the two ends of its descents, H21 moves from O12 to N7.", "unstable_mode_per_cm": "1054i", "that_mode_mostly_changes": ["N7–H21", "O12–H21"], "free_energy_at_25_C_kJ_per_mol": {"ωB97M-V": 44.2, "PBE0-D3(BJ)": 42.2, "r²SCAN-D4": 32.5, "LC-ωPBE-D3(BJ)": 47.5, "ωB97M-V in C-PCM": 39.9}, "energy_without_thermal_terms_by_ωB97M-V_kJ_per_mol": -35.1, "centre": "Si2", "centre's_charge": 1.77, "centre's_neighbours": [{"atoms": "Si2–N7", "group": "NH₂(Si), which leaves", "length_ang": 1.961, "bond_order": 0.48, "charge": -1.05, "hydrogen_bonds_accepted": 0}, {"atoms": "Si2–N1", "group": "NH₂", "length_ang": 1.75, "bond_order": 0.75, "charge": -1.01, "hydrogen_bonds_accepted": 1, "angle_from_the_leaving_atom": 89}, {"atoms": "Si2–O3", "group": "O(Si)", "length_ang": 1.692, "bond_order": 0.62, "charge": -1.01, "hydrogen_bonds_accepted": 0, "angle_from_the_leaving_atom": 87}, {"atoms": "Si2–O5", "group": "O(Si)", "length_ang": 1.769, "bond_order": 0.53, "charge": -1.03, "hydrogen_bonds_accepted": 0, "angle_from_the_leaving_atom": 177}, {"atoms": "Si2–O10", "group": "OH", "length_ang": 1.679, "bond_order": 0.71, "charge": -0.93, "hydrogen_bonds_accepted": 0, "angle_from_the_leaving_atom": 92}], "other_changing_bonds": [{"atoms": "N7–H21", "length_ang": 1.278, "bond_order": 0.44}, {"atoms": "O12–H21", "length_ang": 1.235, "bond_order": 0.41}]}, {"point": "intermediate 2", "what": "an adduct", "molecules": "Si₄H₁₄N₂O₃ + OH⁻ + 2 H₂O", "free_energy_at_25_C_kJ_per_mol": {"ωB97M-V": 37.4, "PBE0-D3(BJ)": 39.4, "r²SCAN-D4": 30.9, "LC-ωPBE-D3(BJ)": 42.7, "ωB97M-V in C-PCM": 35.0}, "energy_without_thermal_terms_by_ωB97M-V_kJ_per_mol": -48.9, "centre": "Si2", "centre's_charge": 1.79, "centre's_neighbours": [{"atoms": "Si2–N7", "group": "NH₂(Si), which leaves", "length_ang": 2.129, "bond_order": 0.34, "charge": -0.96, "hydrogen_bonds_accepted": 0}, {"atoms": "Si2–N1", "group": "NH₂", "length_ang": 1.736, "bond_order": 0.76, "charge": -1.01, "hydrogen_bonds_accepted": 1, "angle_from_the_leaving_atom": 87}, {"atoms": "Si2–O3", "group": "O(Si)", "length_ang": 1.679, "bond_order": 0.64, "charge": -1.01, "hydrogen_bonds_accepted": 0, "angle_from_the_leaving_atom": 83}, {"atoms": "Si2–O5", "group": "O(Si)", "length_ang": 1.732, "bond_order": 0.57, "charge": -1.03, "hydrogen_bonds_accepted": 0, "angle_from_the_leaving_atom": 177}, {"atoms": "Si2–O9", "group": "OH", "length_ang": 1.653, "bond_order": 0.76, "charge": -0.95, "hydrogen_bonds_accepted": 0, "angle_from_the_leaving_atom": 87}]}, {"point": "saddle 3", "what": "Between the two ends of its descents, Si2–N7 breaks.", "unstable_mode_per_cm": "117i", "that_mode_mostly_changes": ["Si2–N7"], "free_energy_at_25_C_kJ_per_mol": {"ωB97M-V": 38.7, "PBE0-D3(BJ)": 44.8, "r²SCAN-D4": 33.2, "LC-ωPBE-D3(BJ)": 48.0, "ωB97M-V in C-PCM": 37.6}, "energy_without_thermal_terms_by_ωB97M-V_kJ_per_mol": -43.6, "centre": "Si2", "centre's_charge": 1.83, "centre's_neighbours": [{"atoms": "Si2–N7", "group": "NH₂(Si), which leaves", "length_ang": 2.459, "bond_order": 0.19, "charge": -0.99, "hydrogen_bonds_accepted": 0}, {"atoms": "Si2–N1", "group": "NH₂", "length_ang": 1.722, "bond_order": 0.79, "charge": -1.01, "hydrogen_bonds_accepted": 1, "angle_from_the_leaving_atom": 81}, {"atoms": "Si2–O3", "group": "O(Si)", "length_ang": 1.657, "bond_order": 0.67, "charge": -1.01, "hydrogen_bonds_accepted": 0, "angle_from_the_leaving_atom": 79}, {"atoms": "Si2–O5", "group": "O(Si)", "length_ang": 1.689, "bond_order": 0.62, "charge": -1.03, "hydrogen_bonds_accepted": 0, "angle_from_the_leaving_atom": 177}, {"atoms": "Si2–O9", "group": "OH", "length_ang": 1.638, "bond_order": 0.77, "charge": -0.92, "hydrogen_bonds_accepted": 0, "angle_from_the_leaving_atom": 85}]}, {"point": "the products' complex", "molecules": "Si₃H₈NO₃⁻ + SiH₅N + 3 H₂O", "free_energy_at_25_C_kJ_per_mol": {"ωB97M-V": -18.1, "PBE0-D3(BJ)": -17.4, "r²SCAN-D4": -23.9, "LC-ωPBE-D3(BJ)": -10.9, "ωB97M-V in C-PCM": -15.9}, "energy_without_thermal_terms_by_ωB97M-V_kJ_per_mol": -99.3, "centre": "Si2", "centre's_charge": 1.82, "centre's_neighbours": [{"atoms": "Si2–N7", "group": "NH₂(Si), which leaves", "length_ang": 3.619, "bond_order": 0, "charge": -1.02, "hydrogen_bonds_accepted": 1}, {"atoms": "Si2–N1", "group": "NH₂", "length_ang": 1.744, "bond_order": 0.72, "charge": -1.02, "hydrogen_bonds_accepted": 1}, {"atoms": "Si2–O3", "group": "O(Si)", "length_ang": 1.655, "bond_order": 0.65, "charge": -1.02, "hydrogen_bonds_accepted": 0}, {"atoms": "Si2–O5", "group": "O(Si)", "length_ang": 1.659, "bond_order": 0.67, "charge": -1.02, "hydrogen_bonds_accepted": 0}, {"atoms": "Si2–O11", "group": "O", "length_ang": 1.576, "bond_order": 1.02, "charge": -1.12, "hydrogen_bonds_accepted": 2}], "imaginary_modes_counted_as_real_per_cm": ["8i"]}], "other_minima": [{"point": "intermediate 3", "what": "an adduct", "molecules": "Si₄H₁₃N₂O₃⁻ + 3 H₂O", "free_energy_at_25_C_kJ_per_mol": {"ωB97M-V": -12.0, "PBE0-D3(BJ)": -5.4, "r²SCAN-D4": -16.0, "LC-ωPBE-D3(BJ)": -7.7, "ωB97M-V in C-PCM": -6.4}, "energy_without_thermal_terms_by_ωB97M-V_kJ_per_mol": -95.2, "centre": "Si2", "centre's_charge": 1.77, "centre's_neighbours": [{"atoms": "Si2–N7", "group": "NH(Si), which leaves", "length_ang": 1.743, "bond_order": 0.74, "charge": -1.18, "hydrogen_bonds_accepted": 0}, {"atoms": "Si2–N1", "group": "NH₃", "length_ang": 2.095, "bond_order": 0.34, "charge": -0.76, "hydrogen_bonds_accepted": 0, "angle_from_the_leaving_atom": 87}, {"atoms": "Si2–O3", "group": "O(Si)", "length_ang": 1.772, "bond_order": 0.51, "charge": -1.01, "hydrogen_bonds_accepted": 0, "angle_from_the_leaving_atom": 90}, {"atoms": "Si2–O5", "group": "O(Si)", "length_ang": 1.692, "bond_order": 0.63, "charge": -1.02, "hydrogen_bonds_accepted": 0, "angle_from_the_leaving_atom": 118}, {"atoms": "Si2–O9", "group": "O", "length_ang": 1.618, "bond_order": 0.85, "charge": -1.03, "hydrogen_bonds_accepted": 3, "angle_from_the_leaving_atom": 124}]}, {"point": "intermediate 4", "what": "an adduct", "molecules": "Si₄H₁₄N₂O₃ + OH⁻ + 2 H₂O", "free_energy_at_25_C_kJ_per_mol": {"ωB97M-V": -1.6, "PBE0-D3(BJ)": 2.3, "r²SCAN-D4": -8.4, "LC-ωPBE-D3(BJ)": 3.2, "ωB97M-V in C-PCM": -4.8}, "energy_without_thermal_terms_by_ωB97M-V_kJ_per_mol": -88.7, "centre": "Si2", "centre's_charge": 1.79, "centre's_neighbours": [{"atoms": "Si2–N7", "group": "NH(Si), which leaves", "length_ang": 1.739, "bond_order": 0.74, "charge": -1.18, "hydrogen_bonds_accepted": 0}, {"atoms": "Si2–N1", "group": "NH₃", "length_ang": 2.008, "bond_order": 0.41, "charge": -0.76, "hydrogen_bonds_accepted": 0, "angle_from_the_leaving_atom": 88}, {"atoms": "Si2–O3", "group": "O(Si)", "length_ang": 1.688, "bond_order": 0.64, "charge": -1.03, "hydrogen_bonds_accepted": 0, "angle_from_the_leaving_atom": 119}, {"atoms": "Si2–O5", "group": "O(Si)", "length_ang": 1.757, "bond_order": 0.53, "charge": -1.02, "hydrogen_bonds_accepted": 0, "angle_from_the_leaving_atom": 90}, {"atoms": "Si2–O9", "group": "OH", "length_ang": 1.656, "bond_order": 0.75, "charge": -0.95, "hydrogen_bonds_accepted": 0, "angle_from_the_leaving_atom": 123}]}], "ways_into_side_wells": [{"from": "intermediate 1", "to": "intermediate 3", "point": "saddle 4", "what": "Between the two ends of its descents, H25 moves from O9 to O10 and H26 moves from O10 to N1.", "unstable_mode_per_cm": "932i", "that_mode_mostly_changes": ["N1–H26", "O10–H26"], "free_energy_at_25_C_kJ_per_mol": {"ωB97M-V": 27.1, "PBE0-D3(BJ)": 28.7, "r²SCAN-D4": 19.3, "LC-ωPBE-D3(BJ)": 30.1, "ωB97M-V in C-PCM": 25.1}, "energy_without_thermal_terms_by_ωB97M-V_kJ_per_mol": -55.0, "centre": "Si2", "centre's_charge": 1.77, "centre's_neighbours": [{"atoms": "Si2–N7", "group": "NH(Si), which leaves", "length_ang": 1.741, "bond_order": 0.76, "charge": -1.17, "hydrogen_bonds_accepted": 0}, {"atoms": "Si2–N1", "group": "NH₂", "length_ang": 1.889, "bond_order": 0.55, "charge": -0.9, "hydrogen_bonds_accepted": 1, "angle_from_the_leaving_atom": 94}, {"atoms": "Si2–O3", "group": "O(Si)", "length_ang": 1.786, "bond_order": 0.5, "charge": -1.01, "hydrogen_bonds_accepted": 0, "angle_from_the_leaving_atom": 87}, {"atoms": "Si2–O5", "group": "O(Si)", "length_ang": 1.706, "bond_order": 0.62, "charge": -1.0, "hydrogen_bonds_accepted": 1, "angle_from_the_leaving_atom": 121}, {"atoms": "Si2–O9", "group": "OH", "length_ang": 1.704, "bond_order": 0.66, "charge": -0.88, "hydrogen_bonds_accepted": 1, "angle_from_the_leaving_atom": 122}], "other_changing_bonds": [{"atoms": "N1–H26", "length_ang": 1.34, "bond_order": 0.4}, {"atoms": "O10–H26", "length_ang": 1.178, "bond_order": 0.47}]}, {"from": "intermediate 1", "to": "intermediate 4", "point": "saddle 5", "what": "Between the two ends of its descents, H27 moves from O10 to N1.", "unstable_mode_per_cm": "540i", "that_mode_mostly_changes": ["O10–H27", "N1–H27"], "free_energy_at_25_C_kJ_per_mol": {"ωB97M-V": 36.2, "PBE0-D3(BJ)": 36.2, "r²SCAN-D4": 25.4, "LC-ωPBE-D3(BJ)": 38.5, "ωB97M-V in C-PCM": 38.1}, "energy_without_thermal_terms_by_ωB97M-V_kJ_per_mol": -53.2, "centre": "Si2", "centre's_charge": 1.79, "centre's_neighbours": [{"atoms": "Si2–N7", "group": "NH(Si), which leaves", "length_ang": 1.732, "bond_order": 0.78, "charge": -1.17, "hydrogen_bonds_accepted": 0}, {"atoms": "Si2–N1", "group": "NH₃", "length_ang": 1.837, "bond_order": 0.58, "charge": -0.84, "hydrogen_bonds_accepted": 0, "angle_from_the_leaving_atom": 125}, {"atoms": "Si2–O3", "group": "O(Si)", "length_ang": 1.682, "bond_order": 0.65, "charge": -1.0, "hydrogen_bonds_accepted": 0, "angle_from_the_leaving_atom": 123}, {"atoms": "Si2–O5", "group": "O(Si)", "length_ang": 1.794, "bond_order": 0.5, "charge": -1.01, "hydrogen_bonds_accepted": 1, "angle_from_the_leaving_atom": 89}, {"atoms": "Si2–O11", "group": "OH", "length_ang": 1.775, "bond_order": 0.56, "charge": -0.91, "hydrogen_bonds_accepted": 1, "angle_from_the_leaving_atom": 89}], "other_changing_bonds": [{"atoms": "N1–H27", "length_ang": 1.192, "bond_order": 0.54}, {"atoms": "O10–H27", "length_ang": 1.347, "bond_order": 0.32}]}], "net_reaction": {"about": "That bond's reaction with the neutral reagent, between separate molecules in the continuum with no explicit water, each at 1 mol/L but for water, which is pure. Against eight measured equilibria, ωB97M-V's net reactions are 28 kJ/mol (109%) too favourable for the four in which HF replaces a borate's OH, and 6 (47%) off on average for the rest.", "smiles": "N[Si](N[SiH3])(O[SiH3])O[SiH3] + O >> N[SiH3] + N[Si](O)(O[SiH3])O[SiH3]", "free_energy_at_25_C_kJ_per_mol": {"ωB97M-V": -33.4, "PBE0-D3(BJ)": -29.7, "r²SCAN-D4": -36.4, "LC-ωPBE-D3(BJ)": -27.2, "CCSD(T)": -32.9, "ωB97M-V in C-PCM": -37.7}, "energy_without_thermal_terms_by_ωB97M-V_kJ_per_mol": -18.0}, "other_saddles_or_held_points": {"about": "These are the structures' own B3LYP-D4 energies, with no thermal terms, above the reactants' complex. None is on the paths above.", "list": [{"between": ["an adduct", "an adduct"], "is_a_saddle": true, "energy_kJ_per_mol": 6.3, "changing_bonds_ang": ["N–H 1.28", "O–H 1.24"]}, {"between": ["the products' complex", "an adduct"], "is_a_saddle": true, "energy_kJ_per_mol": 12.7, "changing_bonds_ang": ["Si–N 2.68"]}, {"between": ["intermediate 4", "an adduct"], "is_a_saddle": true, "energy_kJ_per_mol": 26.3, "changing_bonds_ang": ["Si–O 2.46", "O–H 1.03", "O–H 1.53"]}, {"between": ["the reactants' complex", "an adduct"], "is_a_saddle": true, "energy_kJ_per_mol": 38.7, "changing_bonds_ang": ["Si–O 2.31"]}, {"between": ["intermediate 1", "an adduct"], "is_a_saddle": true, "energy_kJ_per_mol": 39.3, "changing_bonds_ang": ["O–H 1.26", "O–H 1.03", "O–H 1.53", "O–H 1.18"]}]}, "starts_in_the_search": 8929, "series": ["Si–NHSiH₃, with NH₂ or OSiH₃ on the centre, in which what changes is the number of OSiH₃ groups on the centre", "Si(OSiH₃)₂(NH₂)–NHSiH₃ with each etchant"], "structures_ang": {"the separate cluster": ["N -2.306 1.366 0.286", "Si -0.895 0.457 0.051", "N -1.250 -1.200 -0.150", "Si -0.404 -2.537 0.558", "O 0.185 0.458 1.293", "Si 1.678 0.960 1.764", "O -0.136 1.143 -1.232", "Si 0.898 0.785 -2.461", "H -2.970 1.105 1.011", "H -2.308 2.371 0.128", "H -2.029 -1.437 -0.765", "H -0.885 -3.776 -0.101", "H -0.645 -2.656 2.021", "H 1.062 -2.414 0.361", "H 2.256 -0.073 2.655", "H 2.553 1.147 0.580", "H 1.569 2.243 2.499", "H 1.756 1.967 -2.706", "H 1.743 -0.380 -2.103", "H 0.127 0.470 -3.688"], "the reactants' complex": ["N 0.658 0.575 -2.011", "Si -0.394 0.722 -0.668", "O -1.026 -0.774 -0.405", "Si -1.442 -2.203 -1.114", "O -1.673 1.726 -0.885", "Si -3.309 1.853 -0.981", "N 0.444 1.337 0.670", "Si -0.142 2.466 1.838", "O 2.187 -2.097 1.179", "O 3.143 0.290 1.313", "O 2.286 -1.836 -1.469", "O -0.123 -1.687 2.349", "H 1.257 1.373 -2.223", "H 0.285 0.196 -2.882", "H -2.886 -2.442 -0.883", "H -0.658 -3.302 -0.510", "H -1.178 -2.137 -2.572", "H -3.934 0.509 -0.911", "H -3.666 2.498 -2.267", "H -3.797 2.688 0.142", "H 1.390 0.967 0.854", "H 0.808 2.478 2.977", "H -1.492 2.089 2.334", "H -0.249 3.850 1.302", "H 2.755 -2.788 1.548", "H 3.706 0.397 0.533", "H 2.820 -0.683 1.276", "H 2.250 -1.966 -0.472", "H 1.798 -1.001 -1.633", "H 0.780 -1.881 1.930", "H -0.597 -1.217 1.644"], "saddle 1": ["N 0.551 0.289 1.517", "Si 0.365 -0.659 0.091", "O 0.648 -2.201 0.644", "Si 1.596 -3.489 0.282", "O 1.539 -0.436 -1.038", "Si 2.292 0.712 -1.935", "N -1.205 -0.819 -0.566", "Si -2.239 -2.193 -0.462", "O -0.286 1.879 -0.686", "O -2.620 2.272 0.296", "O 1.107 3.526 0.710", "O -2.074 0.747 2.564", "H 1.189 -0.104 2.210", "H 0.752 1.280 1.391", "H 1.492 -3.840 -1.157", "H 3.017 -3.201 0.601", "H 1.137 -4.637 1.099", "H 3.452 0.045 -2.578", "H 2.800 1.824 -1.098", "H 1.415 1.244 -3.006", "H -1.601 0.048 -0.924", "H -3.505 -1.859 -1.163", "H -1.646 -3.394 -1.106", "H -2.572 -2.578 0.937", "H -0.304 2.075 -1.632", "H -2.699 3.221 0.470", "H -1.681 2.147 -0.123", "H 0.576 2.895 0.097", "H 2.032 3.386 0.463", "H -2.371 1.317 1.816", "H -1.156 0.502 2.287"], "intermediate 1": ["N -0.629 -1.327 -1.033", "Si 0.234 -0.487 0.255", "O 0.063 -1.129 1.817", "Si 1.092 -1.657 2.968", "O -1.238 0.540 0.536", "Si -2.218 0.545 1.841", "N 1.147 0.983 0.046", "Si 0.632 2.585 0.388", "O -2.381 1.440 -1.830", "O -0.180 0.152 -3.303", "O 1.734 -1.415 -0.081", "O 2.511 -0.810 -2.662", "H -0.288 -2.249 -1.298", "H -1.645 -1.348 -0.962", "H 2.234 -0.725 3.160", "H 1.637 -3.005 2.655", "H 0.339 -1.749 4.245", "H -3.281 1.558 1.588", "H -1.542 0.929 3.107", "H -2.900 -0.761 2.058", "H -0.530 -0.345 -4.057", "H 0.110 2.789 1.767", "H -0.378 3.143 -0.547", "H 1.841 3.451 0.264", "H -1.715 1.148 -2.482", "H -1.993 1.151 -0.970", "H -0.363 -0.428 -2.496", "H 2.269 -1.049 -1.732", "H 1.617 -2.374 -0.045", "H 1.685 -0.432 -3.022", "H 2.134 0.876 -0.174"], "saddle 2": ["N 0.879 0.665 -1.620", "Si 0.473 0.422 0.065", "O 1.560 -0.223 1.190", "Si 2.754 0.463 2.079", "O 0.990 2.072 0.439", "Si 0.272 3.343 1.148", "N -0.012 -1.431 -0.352", "Si 1.088 -2.692 0.170", "O -1.691 0.930 -2.913", "O -1.068 0.751 0.644", "O -3.315 -1.200 -1.988", "O -2.372 -1.626 0.450", "H 1.189 -0.120 -2.188", "H 1.418 1.497 -1.849", "H 2.240 1.430 3.081", "H 3.422 -0.644 2.812", "H 3.772 1.137 1.235", "H -0.225 3.055 2.521", "H 1.275 4.438 1.265", "H -0.872 3.875 0.357", "H -1.186 -1.642 0.106", "H 0.975 -2.926 1.627", "H 2.503 -2.463 -0.209", "H 0.669 -3.954 -0.508", "H -0.817 0.860 -2.453", "H -4.231 -0.890 -1.929", "H -1.678 -0.017 0.699", "H -0.203 -1.534 -1.354", "H -3.052 -1.418 -1.046", "H -2.529 -2.344 1.079", "H -2.230 0.188 -2.558"], "intermediate 2": ["N -1.841 -0.571 0.390", "Si -0.553 0.389 -0.270", "O -0.642 0.972 -1.842", "Si -0.920 2.479 -2.432", "O -1.138 1.862 0.429", "Si -0.566 2.861 1.579", "N 0.135 -1.386 -1.225", "Si 0.975 -1.089 -2.764", "O 0.922 0.457 0.473", "O 2.118 -1.822 0.705", "O -1.110 -1.294 3.090", "O 1.477 -2.323 3.125", "H -2.667 -0.056 0.689", "H -2.115 -1.458 -0.022", "H -2.317 2.921 -2.198", "H -0.692 2.407 -3.898", "H 0.010 3.485 -1.863", "H -0.354 2.172 2.880", "H 0.715 3.511 1.189", "H -1.570 3.938 1.792", "H -0.627 -2.056 -1.367", "H 0.000 -0.868 -3.849", "H 1.766 -2.305 -3.097", "H 1.915 0.038 -2.611", "H 1.469 -0.399 0.557", "H 3.057 -1.865 0.479", "H 1.454 -3.285 3.230", "H -1.301 -1.067 2.148", "H -0.196 -1.666 3.088", "H 1.789 -2.160 2.153", "H 0.807 -1.821 -0.555"], "saddle 3": ["N -1.877 -0.606 0.653", "Si -0.772 0.549 0.011", "O -0.843 0.897 -1.608", "Si -1.139 2.255 -2.484", "O -1.498 1.947 0.619", "Si -1.074 3.156 1.635", "N 0.198 -1.488 -0.968", "Si 1.335 -1.097 -2.245", "O 0.700 0.740 0.702", "O 1.316 -3.020 1.288", "O -0.509 -1.941 2.872", "O 2.738 -0.990 0.858", "H -2.759 -0.222 0.988", "H -2.037 -1.496 0.191", "H -0.305 3.390 -2.015", "H -2.569 2.643 -2.406", "H -0.797 1.953 -3.894", "H -0.748 2.643 2.991", "H 0.096 3.918 1.126", "H -2.228 4.083 1.745", "H -0.621 -1.963 -1.354", "H 2.033 0.179 -1.979", "H 0.593 -0.998 -3.524", "H 2.368 -2.158 -2.386", "H 1.425 0.060 0.700", "H 1.761 -3.866 1.438", "H 2.230 -1.878 1.085", "H -1.008 -1.430 2.196", "H 0.197 -2.411 2.330", "H 3.218 -0.748 1.663", "H 0.577 -2.104 -0.228"], "the products' complex": ["N -1.409 -1.335 -1.856", "Si -1.217 -0.457 -0.362", "O 0.025 0.601 -0.643", "Si 1.177 1.164 -1.656", "O -2.529 0.527 -0.111", "Si -3.071 2.071 -0.161", "N 0.661 0.356 2.624", "Si 0.761 2.032 2.199", "O 1.053 -2.564 -2.357", "O 2.916 -1.151 1.702", "O -0.950 -1.417 0.859", "O 1.187 -2.943 0.450", "H -2.066 -2.117 -1.809", "H -1.655 -0.775 -2.675", "H 1.198 2.645 -1.600", "H 2.509 0.646 -1.260", "H 0.890 0.743 -3.051", "H -3.342 2.560 1.213", "H -4.337 2.112 -0.937", "H -2.081 2.967 -0.808", "H 0.473 0.165 3.608", "H -0.516 2.636 1.734", "H 1.773 2.251 1.137", "H 1.204 2.761 3.416", "H 0.892 -3.372 -2.866", "H 0.151 -2.144 -2.243", "H 2.217 -0.568 2.089", "H 0.365 -2.393 0.634", "H 0.069 -0.260 2.042", "H 2.388 -1.827 1.216", "H 1.260 -2.913 -0.528"], "intermediate 3": ["N 2.225 -1.078 0.623", "Si 0.352 -0.153 0.469", "O -1.221 0.652 0.595", "Si -2.272 1.258 -0.484", "O 1.137 1.113 1.272", "Si 0.519 2.468 1.957", "N -0.264 -1.479 1.418", "Si -1.877 -1.577 2.011", "O 0.481 -0.193 -1.144", "O -1.042 -1.953 -2.385", "O 2.433 -1.280 -2.523", "O 1.167 2.070 -2.304", "H 2.928 -0.509 0.147", "H 2.253 -2.003 0.187", "H -2.815 0.230 -1.411", "H -1.680 2.343 -1.314", "H -3.420 1.842 0.261", "H 1.670 3.207 2.542", "H -0.435 2.171 3.055", "H -0.139 3.368 0.976", "H 0.339 -2.262 1.657", "H -2.933 -1.598 0.964", "H -2.248 -0.528 2.997", "H -1.975 -2.883 2.731", "H 2.541 -1.188 1.590", "H 0.452 2.699 -2.128", "H -0.481 -1.271 -1.899", "H 2.168 -1.151 -3.444", "H 1.689 -0.863 -1.982", "H -0.426 -2.672 -2.586", "H 0.874 1.221 -1.848"], "intermediate 4": ["N -1.463 -0.270 -1.228", "Si 0.049 -0.411 0.087", "O 0.786 -1.377 -1.085", "Si 2.188 -2.228 -1.025", "O 1.368 -0.647 1.223", "Si 2.442 0.350 1.929", "N -1.060 -1.136 1.213", "Si -0.617 -1.762 2.756", "O 0.309 1.221 -0.014", "O -3.259 2.032 -0.244", "O -0.392 1.451 -3.560", "O -1.126 2.827 -1.487", "H -1.137 0.128 -2.119", "H -1.859 -1.189 -1.439", "H 2.170 -3.278 0.024", "H 2.330 -2.899 -2.343", "H 3.379 -1.363 -0.825", "H 1.796 1.396 2.767", "H 3.322 1.033 0.944", "H 3.309 -0.468 2.819", "H -2.042 -1.241 0.964", "H 0.339 -2.899 2.712", "H -0.069 -0.753 3.701", "H -1.874 -2.283 3.370", "H -3.053 2.047 0.701", "H -2.229 0.333 -0.897", "H -2.439 2.429 -0.699", "H -0.636 2.067 -2.787", "H 0.562 1.310 -3.476", "H -0.835 3.745 -1.392", "H -0.257 1.836 -0.588"], "saddle 4": ["N -0.734 -1.233 -1.680", "Si -0.313 -0.078 -0.246", "O 0.098 0.984 1.129", "Si 1.461 1.427 1.893", "O -0.792 -1.308 0.836", "Si -1.241 -1.151 2.414", "N -1.432 1.152 -0.759", "Si -1.609 2.694 -0.010", "O 1.325 -0.066 -0.714", "O 1.350 -2.581 -2.037", "O 0.530 -3.788 0.274", "O 1.949 2.307 -1.997", "H -0.900 -0.724 -2.552", "H -1.579 -1.780 -1.505", "H 1.086 2.123 3.154", "H 2.324 0.271 2.257", "H 2.285 2.372 1.092", "H -1.837 -2.457 2.800", "H -2.267 -0.097 2.602", "H -0.098 -0.895 3.323", "H -2.005 0.981 -1.583", "H -2.606 3.439 -0.837", "H -2.154 2.674 1.372", "H -0.377 3.527 -0.002", "H 1.577 -0.792 -1.319", "H 0.316 -2.026 -1.934", "H 1.407 -2.918 -2.943", "H 0.910 -3.521 -0.598", "H 0.019 -2.993 0.529", "H 1.562 2.993 -1.432", "H 1.746 1.465 -1.526"], "saddle 5": ["N -0.583 -1.289 -1.047", "Si 0.311 -0.407 0.293", "O 0.089 -1.143 1.789", "Si 1.048 -1.776 2.955", "O -1.172 0.572 0.535", "Si -2.208 0.577 1.799", "N 1.195 1.067 0.083", "Si 0.646 2.667 0.407", "O -2.223 1.444 -1.977", "O -0.276 -0.010 -3.217", "O 1.787 -1.314 -0.095", "O 2.347 -0.651 -2.796", "H -0.243 -2.239 -1.211", "H -1.591 -1.346 -0.881", "H 2.181 -0.869 3.273", "H 1.596 -3.097 2.553", "H 0.221 -1.957 4.172", "H -3.237 1.615 1.521", "H -1.564 0.920 3.093", "H -2.913 -0.723 1.960", "H -0.636 -0.531 -3.949", "H 0.097 2.857 1.776", "H -0.357 3.194 -0.550", "H 1.845 3.548 0.301", "H -1.548 0.975 -2.538", "H -1.924 1.240 -1.066", "H -0.453 -0.721 -2.087", "H 2.255 -0.916 -1.853", "H 1.704 -2.277 -0.058", "H 1.422 -0.385 -3.047", "H 2.185 0.975 -0.137"]}, "run_times": ["search by a learned potential (OrbMol-v2) plus a model of solvation (31 atoms): 725 s on 32 vCPUs (AMD EPYC).", "convergence of saddles, with the descents to their ends, by B3LYP-D4 in C-PCM water, in PySCF, 11 runs (31 atoms): 351 to 1,386 s each on 16 vCPUs (AMD EPYC, Intel Xeon).", "relaxation of the lowest candidates by B3LYP-D4 in C-PCM water, in PySCF, 7 runs (31 atoms): 100 to 776 s each on 16 vCPUs (AMD EPYC).", "vibrations by B3LYP-D4 in C-PCM water, in PySCF, 11 runs (31 atoms): 709 to 1,379 s each on 32 vCPUs (AMD EPYC, Intel Xeon).", "def2-TZVPD single points in PySCF, in four functionals in SMD water, and in ωB97M-V also in C-PCM and a vacuum, 14 runs (31 atoms): 522 to 1,168 s each on 8 vCPUs (AMD EPYC, Intel Xeon).", "search by a learned potential (OrbMol-v2) plus a model of solvation, 4 runs (11 to 20 atoms): 147 to 298 s each on 16 vCPUs (AMD EPYC).", "relaxation of the lowest candidates by B3LYP-D4 in C-PCM water, in PySCF (20 atoms): 224 s on 8 vCPUs (Intel Xeon).", "vibrations by B3LYP-D4 in C-PCM water, in PySCF, 2 runs (16 to 20 atoms): 193 to 406 s each on 16 vCPUs (AMD EPYC, Intel Xeon).", "relaxation of the lowest candidates by B3LYP-D4 in C-PCM water, in PySCF, 4 runs (3 to 16 atoms): 17 to 259 s each on 4 vCPUs (AMD EPYC).", "vibrations by B3LYP-D4 in C-PCM water, in PySCF, 3 runs (3 to 11 atoms): 7 to 101 s each on 4 vCPUs (AMD EPYC).", "search by a learned potential (OrbMol-v2) plus a model of solvation, 2 runs (3 to 7 atoms): 10 to 22 s each on 4 vCPUs (AMD EPYC).", "def2-TZVPD single points in PySCF, in four functionals in SMD water, and in ωB97M-V also in C-PCM and a vacuum, 5 runs (3 to 20 atoms): 18 to 316 s each on 4 vCPUs (AMD EPYC)."]}